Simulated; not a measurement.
{"material": "amorphous Zr₀.₆Si₀.₄O₂ on monolayer WS₂", "family": "amorphous insulators on monolayer channels", "design": {"channel": "WS2", "host": "Zr", "guest": "Si", "share": 0.4, "nitrogen": 0}, "what": "one cell of amorphous Zr₀.₆Si₀.₄O₂", "formula": "Zr21O70Si14", "method": "Quenched from the melt with the learned potential PET-MAD, which also gave the vibrations, and relaxed with its cell in r²SCAN (our DFT code). The gap with vibrations is from one snapshot, so its difference from the gap at rest is noisy. A gap is at Γ. It passes over one filled level for every 20 anions, and up to as many empty ones that are spread over fewer than ten atoms. The optical permittivity is from r²SCAN in VASP.", "check_against_measurements": {"summary": "This method failed its check, against 20 barriers for holes by photoemission on MoS₂ and WS₂ of one or more layers. A change of insulator was 1.31 eV off (root mean square), where 0.5 was allowed and predicting no change gives 1.28. The values were 1.0 eV off, and the worst, one each of TiO₂ and ZnO, 2.5 eV. Three changes of channel on silica were 0.95 eV off, against 0.57. Six conduction edges by internal photoemission were from 0.4 eV too low to 1.4 eV too high. These figures are from before hydrogen was tethered to the anions in the melt. The channel's gap, which the barrier for electrons subtracts, is unchecked, as are the density, the permittivity and the bonds.", "properties": {}}, "caveats": ["By our own rule, a cell is partly crystallised if its cations' strongest Bragg peak is over half a perfect crystal's. Glassy ones have 0.15 to 0.4 of it, and some lie between.", "The hybrid's gaps of these glasses can miss those of real films by about 2 eV either way. Silica's is 9.9 eV against a measured 8.9 (Afanas'ev and Stesmans, 2000)."], "quench_ps": 13.8, "partly_crystallised": false, "density_g_cm3": 4.023, "optical_permittivity_zz": 3.451, "gap_ev": {"r2scan": 4.553, "hse06": 5.67, "dielectric_dependent_pbe0": 6.829, "dielectric_dependent_pbe0_with_vibrations": 6.697}, "cations": {"Si": {"anions_around": 4.0, "median_bond_angstrom": 1.629}, "Zr": {"anions_around": 6.048, "median_bond_angstrom": 2.118}}, "largest_force_left_ev_angstrom": 0.024, "structure_from_learned_potential": {"lattice_angstrom": [[11.231, 0.0, 0.0], [0.0, 11.231, 0.0], [0.0, 0.0, 11.231]], "sites_fractional": [["O", 0.237, 0.5855, 0.1775], ["O", 0.9871, 0.6917, 0.9045], ["O", 0.3004, 0.8175, 0.4987], ["O", 0.2897, 0.0949, 0.1821], ["O", 0.4538, 0.022, 0.6182], ["O", 0.1322, 0.7989, 0.7001], ["O", 0.8963, 0.0745, 0.0542], ["Zr", 0.2235, 0.5233, 0.3506], ["Zr", 0.0292, 0.9018, 0.6072], ["O", 0.7026, 0.0078, 0.1679], ["Zr", 0.1403, 0.4384, 0.6514], ["O", 0.5296, 0.245, 0.1825], ["O", 0.1917, 0.129, 0.9241], ["Zr", 0.0847, 0.1651, 0.7576], ["Zr", 0.5566, 0.6641, 0.7969], ["O", 0.6959, 0.67, 0.1048], ["Si", 0.2282, 0.7151, 0.7657], ["O", 0.2266, 0.9065, 0.0452], ["O", 0.0878, 0.4871, 0.477], ["O", 0.4718, 0.0183, 0.3052], ["Si", 0.5947, 0.667, 0.2096], ["Si", 0.4491, 0.4104, 0.9254], ["Zr", 0.4524, 0.845, 0.5872], ["O", 0.5696, 0.3978, 0.0052], ["O", 0.0775, 0.2079, 0.1397], ["O", 0.5889, 0.8117, 0.2259], ["Zr", 0.3704, 0.247, 0.2598], ["O", 0.8773, 0.4658, 0.9619], ["O", 0.7167, 0.6408, 0.8439], ["O", 0.8069, 0.8514, 0.3454], ["Si", 0.3714, 0.9746, 0.2101], ["O", 0.8707, 0.8235, 0.6015], ["O", 0.2906, 0.3586, 0.6016], ["O", 0.9613, 0.3761, 0.2511], ["Zr", 0.5406, 0.5372, 0.4893], ["O", 0.2169, 0.5822, 0.7189], ["Si", 0.7774, 0.1015, 0.5721], ["O", 0.3717, 0.5515, 0.4382], ["O", 0.1944, 0.3423, 0.293], ["Si", 0.3628, 0.5304, 0.1381], ["O", 0.2815, 0.1681, 0.7288], ["O", 0.3948, 0.2753, 0.9038], ["O", 0.6851, 0.062, 0.4719], ["Zr", 0.761, 0.7455, 0.4937], ["Zr", 0.5804, 0.0239, 0.7635], ["Si", 0.035, 0.1524, 0.5066], ["Si", 0.3228, 0.1559, 0.8669], ["O", 0.5958, 0.8329, 0.4704], ["O", 0.3499, 0.4758, 0.0066], ["O", 0.7324, 0.5748, 0.5473], ["Zr", 0.9675, 0.7821, 0.2927], ["O", 0.1484, 0.6969, 0.349], ["Zr", 0.361, 0.8672, 0.9404], ["Zr", 0.8955, 0.3746, 0.8195], ["O", 0.6657, 0.0053, 0.921], ["O", 0.0451, 0.9043, 0.1835], ["O", 0.9051, 0.6525, 0.4142], ["O", 0.0347, 0.2645, 0.5966], ["O", 0.1275, 0.0666, 0.5776], ["O", 0.9576, 0.6915, 0.1387], ["O", 0.2859, 0.8784, 0.277], ["O", 0.0495, 0.183, 0.3694], ["Zr", 0.6446, 0.8646, 0.0478], ["Si", 0.784, 0.1221, 0.1286], ["O", 0.5174, 0.7717, 0.9457], ["O", 0.5159, 0.657, 0.6138], ["O", 0.5581, 0.2089, 0.7161], ["O", 0.7611, 0.2424, 0.5964], ["O", 0.946, 0.479, 0.6724], ["O", 0.8015, 0.3777, 0.4085], ["Si", 0.2112, 0.8229, 0.3876], ["Zr", 0.8957, 0.4964, 0.5019], ["O", 0.4708, 0.6249, 0.1491], ["O", 0.8042, 0.8404, 0.9729], ["O", 0.7534, 0.038, 0.7019], ["O", 0.6178, 0.6058, 0.3377], ["O", 0.911, 0.0742, 0.5218], ["O", 0.3603, 0.782, 0.7515], ["Zr", 0.6359, 0.9569, 0.338], ["O", 0.7188, 0.3948, 0.1891], ["O", 0.8163, 0.193, 0.2515], ["Zr", 0.8633, 0.0005, 0.885], ["O", 0.4084, 0.0363, 0.8719], ["Zr", 0.8373, 0.6386, 0.9802], ["O", 0.7208, 0.3832, 0.766], ["O", 0.5786, 0.8502, 0.7278], ["O", 0.0248, 0.9332, 0.95], ["O", 0.9883, 0.0057, 0.748], ["O", 0.3886, 0.4278, 0.2374], ["Zr", 0.1017, 0.0432, 0.0808], ["Si", 0.0692, 0.2785, 0.2611], ["Zr", 0.0794, 0.7767, 0.0233], ["Si", 0.6282, 0.3152, 0.1056], ["O", 0.4467, 0.9317, 0.0924], ["Si", 0.6533, 0.3097, 0.6665], ["O", 0.0822, 0.8856, 0.4249], ["O", 0.0891, 0.3446, 0.8006], ["O", 0.2288, 0.7281, 0.9124], ["O", 0.4791, 0.4987, 0.8175], ["O", 0.5576, 0.372, 0.5724], ["Si", 0.8218, 0.3376, 0.2738], ["O", 0.7131, 0.2154, 0.0438], ["Zr", 0.4042, 0.2266, 0.5976], ["O", 0.9183, 0.1924, 0.8421], ["O", 0.3962, 0.2173, 0.4253]]}, "structure_after_r2scan": {"lattice_angstrom": [[11.007, -0.07, -0.063], [-0.07, 11.152, 0.185], [-0.063, 0.185, 11.533]], "sites_fractional": [["O", 0.2375, 0.5771, 0.1838], ["O", 0.983, 0.6893, 0.9134], ["O", 0.301, 0.8159, 0.4986], ["O", 0.2876, 0.0948, 0.1748], ["O", 0.4504, 0.0223, 0.6206], ["O", 0.1276, 0.7964, 0.6985], ["O", 0.9008, 0.076, 0.0495], ["Zr", 0.2205, 0.5196, 0.3536], ["Zr", 0.0258, 0.9019, 0.6036], ["O", 0.7059, 0.0095, 0.1632], ["Zr", 0.1405, 0.4399, 0.6496], ["O", 0.5333, 0.2499, 0.1751], ["O", 0.191, 0.1274, 0.9231], ["Zr", 0.0841, 0.1618, 0.753], ["Zr", 0.5528, 0.6686, 0.7992], ["O", 0.6976, 0.6753, 0.1164], ["Si", 0.2253, 0.7148, 0.7683], ["O", 0.229, 0.9005, 0.052], ["O", 0.0845, 0.4853, 0.4768], ["O", 0.474, 0.0302, 0.2914], ["Si", 0.5944, 0.6711, 0.2173], ["Si", 0.4457, 0.4129, 0.9333], ["Zr", 0.4535, 0.8464, 0.5875], ["O", 0.5772, 0.4049, 0.9988], ["O", 0.0753, 0.2038, 0.1456], ["O", 0.5849, 0.8162, 0.2282], ["Zr", 0.379, 0.2403, 0.2633], ["O", 0.879, 0.461, 0.9592], ["O", 0.7117, 0.637, 0.8556], ["O", 0.8058, 0.8526, 0.3438], ["Si", 0.3718, 0.9744, 0.2027], ["O", 0.8654, 0.8202, 0.5939], ["O", 0.2861, 0.3566, 0.5908], ["O", 0.9694, 0.3795, 0.2476], ["Zr", 0.5349, 0.5395, 0.4943], ["O", 0.2149, 0.5812, 0.7242], ["Si", 0.7714, 0.1068, 0.5658], ["O", 0.3654, 0.5618, 0.4409], ["O", 0.2026, 0.3365, 0.2916], ["Si", 0.3665, 0.5223, 0.1508], ["O", 0.2812, 0.1713, 0.7324], ["O", 0.397, 0.2765, 0.9055], ["O", 0.6828, 0.0728, 0.4609], ["Zr", 0.7566, 0.741, 0.4874], ["Zr", 0.5798, 0.0219, 0.7651], ["Si", 0.0351, 0.156, 0.5071], ["Si", 0.324, 0.1575, 0.8674], ["O", 0.5937, 0.8406, 0.4684], ["O", 0.3508, 0.4598, 0.0274], ["O", 0.7291, 0.567, 0.5464], ["Zr", 0.9671, 0.7787, 0.2911], ["O", 0.1482, 0.6971, 0.3467], ["Zr", 0.3597, 0.8665, 0.9421], ["Zr", 0.8971, 0.374, 0.8202], ["O", 0.6713, 0.0053, 0.9173], ["O", 0.0437, 0.9034, 0.1818], ["O", 0.9007, 0.648, 0.4125], ["O", 0.0317, 0.2653, 0.5954], ["O", 0.1303, 0.0685, 0.5762], ["O", 0.9582, 0.6862, 0.1435], ["O", 0.2907, 0.8792, 0.2802], ["O", 0.0483, 0.1857, 0.3727], ["Zr", 0.6464, 0.8655, 0.0518], ["Si", 0.7899, 0.1251, 0.1229], ["O", 0.5186, 0.7759, 0.9459], ["O", 0.5182, 0.6574, 0.6165], ["O", 0.5553, 0.2067, 0.7167], ["O", 0.7579, 0.2486, 0.5927], ["O", 0.9454, 0.4762, 0.6693], ["O", 0.8034, 0.3726, 0.3988], ["Si", 0.212, 0.8228, 0.388], ["Zr", 0.8913, 0.4885, 0.501], ["O", 0.472, 0.6242, 0.1533], ["O", 0.8059, 0.8377, 0.9789], ["O", 0.746, 0.039, 0.6907], ["O", 0.6178, 0.6134, 0.346], ["O", 0.9086, 0.0764, 0.5232], ["O", 0.3602, 0.7821, 0.7529], ["Zr", 0.6394, 0.9625, 0.3337], ["O", 0.7268, 0.4006, 0.1802], ["O", 0.8213, 0.1943, 0.2428], ["Zr", 0.8667, 0.9992, 0.8851], ["O", 0.4089, 0.0365, 0.8718], ["Zr", 0.8339, 0.6319, 0.9889], ["O", 0.7193, 0.3817, 0.7646], ["O", 0.5818, 0.8491, 0.7263], ["O", 0.0281, 0.9338, 0.9504], ["O", 0.9874, 0.0002, 0.745], ["O", 0.4013, 0.4264, 0.255], ["Zr", 0.1049, 0.0447, 0.0799], ["Si", 0.073, 0.276, 0.2608], ["Zr", 0.0777, 0.7755, 0.0279], ["Si", 0.6346, 0.3204, 0.0992], ["O", 0.4482, 0.9334, 0.0891], ["Si", 0.6511, 0.3099, 0.6671], ["O", 0.0815, 0.8841, 0.4245], ["O", 0.0913, 0.3408, 0.7952], ["O", 0.2242, 0.7304, 0.911], ["O", 0.4609, 0.5098, 0.8291], ["O", 0.5506, 0.373, 0.5767], ["Si", 0.827, 0.3392, 0.2677], ["O", 0.7181, 0.2207, 0.0395], ["Zr", 0.4012, 0.2232, 0.5947], ["O", 0.9173, 0.1877, 0.8377], ["O", 0.4017, 0.2123, 0.4271]]}, "run_times": ["r²SCAN and HSE06 on the channel in our DFT code, 2 runs (3 to 12 atoms): 22 to 28 s each on 16 vCPUs (AMD EPYC, Intel Xeon).", "melt, quench and vibrations of the glass with PET-MAD, 6 runs (105 atoms): 1,181 to 1,304 s each on 4 vCPUs (Intel Xeon).", "r²SCAN relaxation of the glass in our DFT code, 6 runs (105 atoms): 92 to 478 s each on 16 vCPUs (AMD EPYC, Intel Xeon).", "levels of the glass in our DFT code, once with HSE06 and twice with dielectric-dependent PBE0, 6 runs (105 atoms): 206 to 408 s each on 16 vCPUs (AMD EPYC, Intel Xeon).", "melt and quench of the film with PET-MAD, 16 runs (132 atoms): 2,262 to 4,418 s each on 4 vCPUs (AMD EPYC).", "relaxation of the sheet on the film with PET-MAD and D3, 16 runs (168 atoms): 488 to 730 s each on 4 vCPUs (AMD EPYC).", "r²SCAN+rVV10 relaxation of the stack in our DFT code, 16 runs (168 atoms): 62 to 149 s each on 16 vCPUs (AMD EPYC)."]}